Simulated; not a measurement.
{"formula": "TlFe(AsO4)2", "space_group": "I-4m2", "property": "magnetic ground state among collinear orders", "method": {"name": "r²SCAN+U (U = 2.5 eV on Fe)", "program": "dft", "known_error": "On oxides and halides with a U in our tests, it told rightly whether a magnet has a net moment or is an antiferromagnet in 158 of 184, missed measured ordered moments by 0.3 μB on average, and gave an order to 10 of 11 that really have none. Its competing phases and elements may have used any of our builds. Put on one zero, their energies agreed within 0.13 meV per atom in nine of ten, but about one magnetic run in fifty ended in another state."}, "notes": ["The moments are spins alone, and a site's is that within a sphere whose radius is about 0.4 of its atom's shortest bond.", "A label such as O1 counts that element's sites, in the structure's order.", "The values with spin–orbit coupling rest on a further run, with no atom moved and the spins started along c. All the others leave it out.", "In our tests on oxides, the gap in r²SCAN with a U missed measured ones by 0.5 eV on average, and was about as often too wide as too narrow."], "caution": "Some of these results are doubtful; see the notes after them.", "values": {"magnetic_order": "antiferromagnetic", "kind_of_order_is_decided_in_this_method": true, "net_moment_μB_per_formula_unit": 0.0, "site_moments_μB": {"Fe": [4.14, -4.14], "O1": [0.05, -0.05], "O2": [0.07, -0.07]}, "with_spin_orbit": {"sizes_of_spin_moments_μB": {"Fe": 4.14}}, "without_it_on_the_same_k_points": {"sizes_of_spin_moments_μB": {"Fe": 4.14}}, "list_of_orders": [{"order": "the ground state's order (spins opposed in half of the Fe–Fe pairs at 5.72 Å, none at 6.17 Å and all at 6.81 Å)", "energy_meV_per_magnetic_atom": -17.6}, {"order": "spins opposed in half of the Fe–Fe pairs at 5.72 Å, all at 6.17 Å and all at 6.81 Å", "energy_meV_per_magnetic_atom": -16.8}, {"order": "spins opposed in half of the Fe–Fe pairs at 5.72 Å, all at 6.17 Å and half at 6.81 Å", "energy_meV_per_magnetic_atom": -8.2}, {"order": "spins opposed in all of the Fe–Fe pairs at 5.72 Å, none at 6.17 Å and none at 6.81 Å", "energy_meV_per_magnetic_atom": -0.6}, {"order": "parallel spins", "energy_meV_per_magnetic_atom": 0}]}, "structure": {"cell": {"a": 6.809, "c": 6.17}, "sites": [["Tl", "2a", 0, 0, 0], ["Fe", "2c", 0, 0.5, 0.25], ["As", "2b", 0, 0, 0.5], ["As", "2d", 0, 0.5, 0.75], ["O", "8i", 0.1918, 0, 0.6757], ["O", "8i", 0.3222, 0, 0.0596]], "relaxed_in": "r²SCAN+U (U = 2.5 eV on Fe)", "starting_structure": "a calculated one from the Alexandria database"}, "ground_state": {"method": "r²SCAN+U", "program": "dft", "energy_above_hull_meV_per_atom": 91}, "notes_on_the_results": {"notes": ["By their coarse meshes of k-points, the list's energies can be several meV off.", "Spins are opposed in half of the Fe–Fe pairs at 5.72 Å and in none at 6.17 Å. The spins form alternating (110) layers, 4.8 Å apart.", "This is the lowest state found from six collinear starts. The list's distances and energies, per Fe, are from rougher runs with fewer k-points, on the structure relaxed from parallel spins. With the full k-points, and relaxed only where that promised a gain, this state lies 17.6 meV per Fe below parallel spins. Relaxing this order promised next to no gain, so its structure is the one to which the parallel start relaxed. The list leaves out the state without moments, which lies at +5305."]}}